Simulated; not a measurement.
{"formula": "MgZn2S3", "space_group": "Cmc2_1", "property": "effective masses", "method": {"name": "r²SCAN without spin–orbit coupling or phonons, as the bare bands' conductivity masses, averaged over each edge's carriers at 300 K", "program": "The DFT code and BoltzTraP2 26.3.1", "known_error": "In our tests against HSE06 with spin–orbit coupling, r²SCAN's mean masses were 8% off for the electrons of 12 semiconductors and 13% off for the holes of nine, which were mostly too light."}, "notes": ["A carrier's mass is the harmonic mean over directions.", "The distance to the next band is the least at one k-point, among the states within 0.1 eV of the edge.", "The remaining notes are on the crystal's structure and ground state.", "The gap in r²SCAN is typically 20 to 30% too narrow, by our tests."], "values": {"electron_mass_mₑ": 0.24, "electron_masses_by_direction_mₑ": {"along c": 0.22, "along b": 0.25, "along a": 0.25}, "electron_density_of_states_mass_mₑ": 0.23, "effective_density_of_conduction_states_at_300_K_per_cm3": 2.8e+18, "conduction_bottom_at": "Γ", "distance_to_the_next_conduction_band_eV": 0.84, "hole_mass_mₑ": 1.4, "hole_masses_by_direction_mₑ": {"along b": 1.4, "along c": 1.4, "along a": 1.5}, "hole_density_of_states_mass_mₑ": 2.2, "effective_density_of_valence_states_at_300_K_per_cm3": 8.2e+19, "valence_top_at": "Γ", "distance_to_the_next_valence_band_eV": 0.0}, "structure": {"cell": {"a": 11.644, "b": 6.723, "c": 6.317}, "sites": [["Mg", "4a", 0, 0.1704, 0], ["Zn", "8b", 0.1686, 0.3349, 0.4986], ["S", "4a", 0, 0.1779, 0.6125], ["S", "8b", 0.1726, 0.3394, 0.1278]], "relaxed_in": "r²SCAN", "starting_structure": "a calculated one from the Alexandria database"}, "ground_state": {"method": "r²SCAN", "program": "dft", "energy_above_hull_meV_per_atom": 17, "magnetic_order": "none"}, "run_times": {"this_property": ["r²SCAN single point with band energies, 2 runs (12 atoms, 36 k-points): 16 s (bands at 47 k-points) and 22 s (bands at 59 k-points) on 4 vCPUs (AMD EPYC).", "r²SCAN single point with band energies, 4 runs (12 atoms, 36 k-points): from 11 s (bands at 124 k-points) to 17 s (bands at 320 k-points) on 16 vCPUs (AMD EPYC), summing to 56 s.", "BoltzTraP2, band interpolation and Boltzmann transport (12 atoms, 5 bands, 347 irreducible k-points): 13 s on 4 vCPUs (AMD EPYC).", "Together these used 18 vCPU-minutes."]}}